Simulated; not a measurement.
{"formula": "Pr2Ti2O5S2", "space_group": "I4/mmm", "property": "Bader charges", "method": {"name": "r²SCAN, with Bader's analysis of the density", "program": "our DFT code", "known_error": "In our tests on ten compounds of lanthanides with 4f in the core, our DFT code's charge on the lanthanide was 0.03 to 0.08 e higher than VASP's, and no other element's differed by more."}, "notes": ["Sites are numbered by element in the order of the structure's list, and are given only where an element's atoms differ by 0.05 e or more.", "A Bader charge is not an oxidation state: in a salt it's usually smaller, and in an alloy it also counts how the atoms share the space.", "Our own script averages the atoms' charges, and gives any maximum of the density on a bond between two like atoms of a non-metal or metalloid to those atoms.", "The remaining notes are on the crystal's structure and ground state.", "Pr is calculated as trivalent, with its 4f electrons held in the core, so their moment and levels are left out. Its PAW file is pslibrary's, regenerated with an added f projector that was set by agreement with VASP.", "Pr's filled 4f level can really lie above the anions' bands, and narrow the gap greatly.", "The gap in r²SCAN is typically 20 to 30% too narrow, by our tests."], "structure": {"cell": {"a": 3.866, "c": 23.421}, "sites": [["Pr", "4e", 0, 0, 0.3351], ["Ti", "4e", 0, 0, 0.0765], ["O", "2a", 0, 0, 0], ["O", "8g", 0, 0.5, 0.0949], ["S", "4e", 0, 0, 0.2029]], "relaxed_in": "r²SCAN", "starting_structure": "a measured one from the Crystallography Open Database"}, "values": {"mean_charges_e": {"Pr": 2.07, "Ti": 2.32, "O": -1.24, "S": -1.3}, "charges_of_unlike_sites_e": {"O1": -1.07, "O2": -1.28}, "mean_basin_volumes_Å3": {"Pr": 16.6, "Ti": 7.5, "O": 14.9, "S": 24.5}}, "ground_state": {"method": "r²SCAN", "program": "our DFT code", "energy_above_hull_meV_per_atom": 0, "magnetic_order_without_4f_moments": "none"}, "run_times": {"this_property": ["Our DFT code, r²SCAN single point with Bader charges (11 atoms, 256 k-points): 16 s on 4 vCPUs (AMD EPYC)."]}}